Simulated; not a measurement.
{"formula": "Rb4PdP2S8", "space_group": "P-1", "property": "refractive index and optical absorption", "method": {"name": "r²SCAN+rVV10 by independent particles, moved to HSE06's gap, without excitons, local fields, phonons or spin–orbit coupling", "program": "dft", "known_error": "In our tests on 54 crystals with direct gaps over 1.2 eV, it missed the refractive index measured below the gap by 3% on average, while Abbe numbers were about a quarter too high, and absorption near the edge was often only half the measured."}, "notes": ["The onsets share the error of HSE06's gap. In our tests on nine compounds of Pd, Pt or Ir without moments, none an oxide, fluoride or chloride, HSE06 missed the measured gap by 0.3 eV on average, either way.", "Coordinates of k are in the reciprocal axes of the conventional cell.", "The remaining notes are on the crystal's structure and ground state.", "The gap in r²SCAN+rVV10 is typically 20 to 30% too narrow, by our tests."], "values": {"refractive_index_at_long_wavelengths": 2.04, "electronic_permittivity": 4.18, "refractive_index_at_589_nm": 2.13, "refractive_index_at_589_nm_by_polarisation": {"at 27° from b": 2.03, "at 11° from a": 2.04, "at 36° from c": 2.3}, "birefringence_at_long_wavelengths": 0.212, "birefringence_at_589_nm": 0.268, "abbe_number": 15, "onset_of_direct_absorption_at_1_per_μm_eV": 3.0, "onset_above_band_gap_eV": 0.15, "onset_of_direct_absorption_at_10_per_μm_eV": 3.97, "direct_absorption_at_589_nm_per_μm": 0, "efficiency_of_an_ideal_solar_cell_0.5_μm_thick_by_direct_absorption_percent": 3.9}, "structure": {"cell": {"a": 6.633, "b": 7.009, "c": 9.164, "alpha": 88.41, "beta": 75.22, "gamma": 82.86}, "sites": [["Rb", "2i", 0.2858, 0.7621, 0.4904], ["Rb", "2i", 0.2986, 0.309, 0.1239], ["Pd", "1a", 0, 0, 0], ["P", "2i", 0.1593, 0.2626, 0.728], ["S", "2i", 0.1448, 0.7985, 0.1651], ["S", "2i", 0.2264, 0.5089, 0.8005], ["S", "2i", 0.2155, 0.2518, 0.5019], ["S", "2i", 0.313, 0.0243, 0.8149]], "relaxed_in": "r²SCAN+rVV10", "starting_structure": "a calculated one from the Open Quantum Materials Database"}, "ground_state": {"method": "r²SCAN+rVV10", "program": "dft", "energy_above_hull_meV_per_atom": 0, "magnetic_order": "none"}, "notes_on_the_results": {"notes": ["Every transition is moved up by 0.93 eV, which makes the least direct gap 2.96 eV, as in HSE06. The band gap in HSE06 is 2.85 eV, and without phonons nothing is absorbed between the two.", "The transition across r²SCAN+rVV10's least direct gap, at the zone-boundary point k = (0.5, 0.5, 0), is forbidden or nearly so: its Kane energy 2|p|²/m is under 0.01 eV. The first transition at that point whose mean Kane energy is 1 eV or more lies 1.28 eV higher.", "Some polarisation reaches 1 per μm at 2.98 eV, and at 3.43 eV all of them do, a spread of 0.46 eV. The first polarisation lies nearly perpendicular to the bc plane and the last at 35° from a, 43° apart. In between, the strongest absorption falls back to 2.0 per μm, at 3.29 eV.", "Up to 10 eV, the mean ε₂, smoothed by 0.1 eV, has 5 peaks, of which the lowest in energy and the most prominent are 0.36 at 3.1 eV, 3.6 at 4.2 eV, 5.3 at 7.8 eV and 6.2 at 9.1 eV.", "Sunlight (AM1.5G) offers 2.8 mA/cm² above the band gap of 2.85 eV, of which a film 500 nm thick on a mirror, with no reflection at its front, absorbs 1.7 by direct transitions. With only the radiative loss of a perfect absorber with that gap, a film's efficiency would be 3.9%."]}, "run_times": {"this_property": ["HSE06 single point with band energies (15 atoms, 32 k-points, bands at 5 k-points): 19 s on 32 vCPUs (AMD EPYC).", "r²SCAN+rVV10 single point with independent-particle optics (15 atoms, 48 k-points, 135 bands, k·p interpolation between the k-points): 52 s on 16 vCPUs (Intel Xeon).", "r²SCAN+rVV10 single point with independent-particle optics (15 atoms, 48 k-points, 1 k-point for the optics, 33 empty bands): 15 s on 16 vCPUs (AMD EPYC).", "Together these used 28 vCPU-minutes."]}}